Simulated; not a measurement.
{"formula": "As4Te3", "space_group": "R-3m", "property": "band gap", "method": {"name": "HSE06, without phonons or spin–orbit coupling, but for the values that name the coupling", "program": "dft", "known_error": "In our tests HSE06 closed several narrow gaps, of up to 0.3 eV, and an optical one of 0.75 eV. A zero can also be false where the real crystal has a lower symmetry."}, "notes": ["The calculation keeps the crystal's symmetry, so it could miss a gap that needs orbitals or charges to order, or atoms to pair."], "values": {"band_gap_eV": 0.0, "band_gap_with_spin_orbit_eV": 0.0}, "structure": {"cell": {"a": 3.972, "c": 79.971}, "sites": [["As", "6c", 0, 0, 0.0282], ["As", "6c", 0, 0, 0.2538], ["As", "6c", 0, 0, 0.3203], ["As", "6c", 0, 0, 0.4599], ["Te", "6c", 0, 0, 0.1031], ["Te", "6c", 0, 0, 0.1866], ["Te", "6c", 0, 0, 0.3927]], "relaxed_in": "r²SCAN+rVV10", "starting_structure": "a guess, made by putting other elements into another crystal's structure, and relaxing or resizing it with learned potentials"}, "ground_state": {"method": "r²SCAN+rVV10", "program": "dft", "energy_above_hull_meV_per_atom": 42, "band_gap_eV": 0.0, "band_gap_with_spin_orbit_eV": 0.0, "magnetic_order": "none"}, "notes_on_the_results": {"notes": ["The valence and conduction bands overlap, by at least 0.35 eV.", "When HSE06 is made self-consistent with spin–orbit coupling, any gap is still under 0.05 eV."]}, "run_times": {"this_property": ["HSE06 single point with band energies (14 atoms, 49 k-points, bands at 8 k-points): 4.8 min on 16 vCPUs (AMD EPYC).", "HSE06+SOC single point with band energies (14 atoms, 49 k-points, bands at 2 k-points): 8.8 min on 16 vCPUs (AMD EPYC).", "Together these used 3.6 vCPU-hours."]}}